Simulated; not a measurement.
{"formula": "Ba2Zn2Bi2O", "space_group": "P6_3/mmc", "property": "spin–orbit splittings at the band edges", "method": {"name": "r²SCAN with spin–orbit coupling", "program": "dft", "known_error": "In our tests on 11 semiconductors with no atom heavier than tellurium, r²SCAN's split-off energies were typically 5% under the measured ones (in Carrier and Wei, arXiv:cond-mat/0403409), while its gaps are usually too narrow, and its spin splittings have had only one test against measurement (Sakano et al., arXiv:1205.3005)."}, "notes": ["The bands, and so the gap, were made self-consistent with spin–orbit coupling, with no atom moved.", "The remaining notes are on the crystal's structure and ground state.", "Without spin–orbit coupling, the gap in r²SCAN+rVV10 of a compound of Pb, Bi or Po can be far wider than the real one, as it is in PbTe and Bi₂Te₃."], "structure": {"cell": {"a": 4.666, "c": 20.284}, "sites": [["Ba", "2a", 0, 0, 0], ["Ba", "2b", 0, 0, 0.25], ["Zn", "4f", "1/3", "2/3", 0.1515], ["Bi", "4f", "1/3", "2/3", 0.6126], ["O", "2c", "1/3", "2/3", 0.25]], "relaxed_in": "r²SCAN+rVV10", "starting_structure": "a guess, made by putting other elements into another crystal's structure, and relaxing or resizing it with learned potentials"}, "values": {"r²SCAN_gap_without_the_coupling_eV": 0.12, "r²SCAN_gap_with_the_coupling_eV": 0.0}, "ground_state": {"method": "r²SCAN+rVV10", "program": "dft", "energy_above_hull_meV_per_atom": 0, "magnetic_order": "none"}, "notes_on_the_results": {"notes": ["With the coupling any gap is under 0.05 eV in this functional, so there are no band edges to tell of."]}, "run_times": {"this_property": ["r²SCAN single point, 2 runs (14 atoms): 13 s (50 k-points) and 21 s (128 k-points) on 4 vCPUs (AMD EPYC).", "r²SCAN single point with band energies (14 atoms, 98 k-points, bands at 52 k-points): 12 s on 16 vCPUs (AMD EPYC).", "r²SCAN single point with band energies (14 atoms, 98 k-points, bands at 3 k-points): 17 s on 4 vCPUs (AMD EPYC).", "r²SCAN+SOC single point with band energies (14 atoms, 72 k-points, with a search for the band edges over many further k-points): 23 s on 16 vCPUs (AMD EPYC).", "Together these used 13 vCPU-minutes."]}}